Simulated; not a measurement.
{"film": "amorphous MgAl₂O₄", "guest": "W", "charge": "+3", "method": "Plane-wave PAW DFT in our DFT code, at Γ, in fixed periodic cells with one added atom of the guest. Many starts were proposed by a learned potential, and r²SCAN found every structure here, with a cutoff of 330 eV, coarse grids and a held total spin. Energies are single points at those structures, with a free spin and the program's search for lower electronic states, in r²SCAN, r²SCAN+rVV10 and PBEsol at 570 eV, and in HSE06 and DD-PBE0 at 510 eV. (The cutoffs are smooth, and the program's warnings quote their upper ends, 10% higher.) Another method may prefer another site, spin or path than r²SCAN's. DD-PBE0 is PBE0 with 1/ε∞ of exact exchange, here 0.36. A full shell with a wide gap was tested for a magnetic state only in r²SCAN. There is no spin–orbit coupling, and no thermal or zero-point term. A cell's highest filled and lowest empty Kohn–Sham levels are given where they lie at the guest, shifted for its images, which can put them outside the gap.", "cells": "The film is modelled by 6 periodic cells, with no surface, which were chosen from 8 for a low energy and a wide gap. First the learned potential PET-MAD-S 1.6 quenched them from the melt at a median rate of about 60 K/ps, with springs to keep hot anions from pairing. r²SCAN, in an earlier build of our DFT code, then aged each by keeping whichever of over 100 local disturbances lowered it, and r²SCAN+rVV10 relaxed it to zero stress. This record uses 2 of them.", "check_against_measurements": "This film and charge haven't been checked. In the method's main check, which it missed, singly charged ions' barriers in SiO₂ and As₂Se₃ were about a quarter too low. Six looser comparisons were from 56% too low to 31% too high, and four disputed or doubtful measurements were missed by factors of 2 to 9.", "known_errors": "Cells' barriers scatter by a median 21% of their mean. A missed chain leaves a barrier too high, and a missed site too low. Searched twice as hard from another seed, 11 barriers under 2.8 eV moved by a mean of 7% (37% at worst). Higher ones are usually too high: 11 moved by a mean of 12% (39% at worst), mostly downwards. The RPA, at r²SCAN's structures, differed from 113 full shells' barriers by a mean of 4%, and VASP's r²SCAN from 14 barriers by 1%. In cells four times as large, 9 barriers at charge +1 moved by a mean of 1.4%, and 3 other saddles weren't found again. Real films have rarer and deeper traps, and other defects, than a few small cells do.", "film_alone": {"atoms_in_a_cell": {"Al": 30, "Mg": 15, "O": 60}, "density_g_per_cm3": 3.11, "r²SCAN_permittivity_at_Γ_as_a_median_of_three_cells": {"static": 8.49, "optical": 2.79}, "gap_at_Γ_eV": {"r²SCAN": 4.29, "r²SCAN+rVV10": 4.22, "PBEsol": 3.54, "HSE06": 5.33, "DD-PBE0": 7.17}}, "definitions": "A cell's barrier is the highest top on the lowest chain of hops found that takes the guest from its lowest site to a site at least 10 Å away, and counts from the lowest site. The search, in r²SCAN, pulled the guest from the low sites in many directions, ran elastic bands between some of them, converged the saddles that mattered, and relaxed to both sides of each. The other methods were run only at the first site and r²SCAN's one or two highest tops, so they can miss their own highest. It's that atom's own barrier, with no field and no other defect. The charge is the whole cell's, and the barrier has no correction for its images. The film's strain energy is that of its atoms as they stand, with the guest taken away, over the untouched film. Its lasting change compares the last site with the first, each emptied and relaxed. Two of the film's atoms count as bonded up to 0.33 Å over their covalent radii's sum, unless both are Si, Ge, B or P and they share two or more N, O or C neighbours. A bond is listed as broken or made only if their distance also changes by over 0.5 Å, and a metal's contacts with metals, Si or Ge aren't listed.", "this_charge's_mean_energy_over_the_stablest_at_mid-gap_eV": {"r²SCAN": 0.0, "HSE06": 0.28}, "mean_barrier_eV": {"r²SCAN": 4.74, "r²SCAN+rVV10": 4.75, "PBEsol": 4.32, "HSE06": 4.7, "DD-PBE0": 4.81}, "methods_spread_percent_of_r²SCAN's": 10, "methods_agree_on_the_cells'_order": true, "rates": {"about": "log₁₀ of the rate a second of such a move, from each method's mean barrier, with an assumed prefactor of 10¹³ a second, no field, and the film and the charge unchanged. An error of 0.2 eV is 1.5 powers of ten at 400 °C.", "100 °C": {"r²SCAN": -51.0, "r²SCAN+rVV10": -51.2, "PBEsol": -45.3, "HSE06": -50.5, "DD-PBE0": -52.0, "r²SCAN's_slowest_and_fastest_cells": [-62.2, -39.8]}, "400 °C": {"r²SCAN": -22.5, "r²SCAN+rVV10": -22.6, "PBEsol": -19.3, "HSE06": -22.2, "DD-PBE0": -23.0, "r²SCAN's_slowest_and_fastest_cells": [-28.7, -16.3]}}, "by_cell": {"cell 1": {"search": "333 pulls and 13 bands met 247 sites and 19 converged saddles, in 18,228 force calls, of which the last 2,074 gained little or nothing.", "barrier_eV": {"r²SCAN": 5.57, "r²SCAN+rVV10": 5.58, "PBEsol": 4.93, "HSE06": 5.46, "DD-PBE0": 5.53}, "r²SCAN": {"lowest_site": {"film's_bonds_changed": {"broken": {"Al–O": 4, "Mg–O": 7}, "made": {"Al–O": 5, "Mg–O": 9}}, "neighbours_Å": "O 2.00, O 2.03, O 2.06, O 2.21, O 2.25, O 2.73", "guest's_Bader_charge_e": 1.84, "cell's_moment_μB": 3.0, "guest's_Hirshfeld_moment_μB": 2.17, "highest_filled_level": {"over_the_film's_valence_edge_eV": 1.07, "share_on_the_guest": 0.62}, "film's_strain_energy_eV": 6.58, "atoms_within_3.6_Å_of_the_guest_xyz": "O -1.01 1.72 0.09; O 1.93 -0.51 0.36; O -1.03 -0.30 -1.75; O -0.06 0.63 2.11; O -0.04 -2.25 -0.04; Mg -2.09 -1.55 -0.57; O -2.54 -0.25 0.96; Al -1.72 1.25 1.74; Al 1.73 -2.31 0.69; Al 2.51 -0.79 -1.52; O 2.58 1.03 -1.51; Al -0.03 3.17 0.02; Al -0.28 -0.58 -3.34; Al 1.41 1.90 -2.46; O 0.35 3.07 -1.69; Mg 3.34 1.07 0.51"}, "highest_top": {"distance_from_the_lowest_site_Å": 10.2, "film's_bonds_changed_since_then": {"broken": {"Al–O": 5, "Mg–O": 10}, "made": {"Al–O": 8, "Mg–O": 9}}, "neighbours_Å": "O 2.00, O 2.00, O 2.04, O 2.10, O 2.13", "guest's_Bader_charge_e": 1.69, "cell's_moment_μB": 3.0, "guest's_Hirshfeld_moment_μB": 1.9, "highest_filled_level": {"over_the_film's_valence_edge_eV": 1.11, "share_on_the_guest": 0.54}, "lowest_empty_level": {"over_the_film's_valence_edge_eV": 2.09, "share_on_the_guest": 0.42}, "film's_strain_energy_eV": 11.57, "atoms_within_3.6_Å_of_the_guest_xyz": "O -1.40 1.05 0.97; O 0.83 0.56 -1.73; O 0.75 -1.83 -0.50; O 0.71 -0.73 1.84; O -1.75 -0.69 -0.99; Al -0.05 1.59 2.11; Mg 2.45 -0.22 -1.13; Al -2.64 -0.35 0.78; Al 0.85 -2.42 1.22; Al -0.89 -2.04 -1.90; Al 0.71 3.14 -0.50; O 0.24 3.06 1.24; O -0.21 -1.11 -3.20; O -0.34 2.87 -1.85; O 3.32 1.03 0.28"}, "hops": [{"top_eV": 5.02, "top_is": "the highest point of a pull or a band, as no saddle converged", "neighbours_at_the_top_Å": "O 1.93, O 1.95, O 2.05, O 2.28, Al 2.35, O 2.43, Mg 3.19", "next_site_eV": 0.62, "neighbours_there_Å": "O 2.08, O 2.15, O 2.17, O 2.19, O 2.21, O 2.24", "guest_moves_Å": 3.2, "film's_largest_move_Å": 2.1, "lesser_sites_passed": 1}, {"top_eV": 3.14, "neighbours_at_the_top_Å": "O 1.96, O 1.99, O 2.06, O 2.13, O 2.33, Al 2.73", "next_site_eV": 2.44, "neighbours_there_Å": "O 2.06, O 2.06, O 2.06, O 2.08, O 2.17, O 2.33, Al 2.69", "guest_moves_Å": 2.7, "film's_largest_move_Å": 1.8, "lesser_sites_passed": 4}, {"top_eV": 5.45, "top_is": "the highest point of a pull or a band, as no saddle converged", "neighbours_at_the_top_Å": "O 1.93, O 1.93, O 2.13, O 2.19, O 2.58, Mg 2.78", "next_site_eV": 1.87, "neighbours_there_Å": "O 2.06, O 2.09, O 2.10, O 2.16, O 2.17, O 2.19", "guest_moves_Å": 3.8, "film's_largest_move_Å": 3.4, "lesser_sites_passed": 1}, {"top_eV": 2.51, "neighbours_at_the_top_Å": "O 2.00, O 2.05, O 2.11, O 2.12, O 2.17, O 2.38, O 2.84", "next_site_eV": 1.95, "neighbours_there_Å": "O 2.09, O 2.10, O 2.10, O 2.14, O 2.21, O 2.21", "guest_moves_Å": 0.2, "film's_largest_move_Å": 1.8, "lesser_sites_passed": 2}, {"top_eV": 3.43, "neighbours_at_the_top_Å": "O 2.01, O 2.04, O 2.08, O 2.15, O 2.44, O 2.55", "next_site_eV": 2.33, "neighbours_there_Å": "O 2.04, O 2.05, O 2.12, O 2.19, O 2.20, O 2.20", "guest_moves_Å": 0.5, "film's_largest_move_Å": 1.7, "lesser_sites_passed": 1}, {"top_eV": 5.57, "top_is": "the highest point of a pull or a band, as no saddle converged", "neighbours_at_the_top_Å": "O 2.00, O 2.00, O 2.04, O 2.10, O 2.13", "next_site_eV": 4.52, "neighbours_there_Å": "O 1.90, O 1.98, O 2.07, O 2.07, O 2.12, Al 2.57", "guest_moves_Å": 2.2, "film's_largest_move_Å": 1.5, "lesser_sites_passed": 1}], "film's_bonds_changed_at_the_end": {"broken": {"Al–O": 6, "Mg–O": 9}, "made": {"Al–O": 9, "Mg–O": 9}}, "lasting_change_in_the_film_eV": 0.63}}, "cell 2": {"search": "14 paths that a learned potential proposed, 1214 pulls and 38 bands met 615 sites and 119 converged saddles, in 54,281 force calls, of which the last 8,660 gained little or nothing. It had gone on from a lower site that was found after it first ended.", "barrier_eV": {"r²SCAN": 3.91, "r²SCAN+rVV10": 3.91, "PBEsol": 3.72, "HSE06": 3.93, "DD-PBE0": 4.08}, "r²SCAN": {"lowest_site": {"film's_bonds_changed": {"broken": {"Al–O": 3, "Mg–O": 5}, "made": {"Al–O": 2, "Mg–O": 7}}, "neighbours_Å": "O 2.00, O 2.05, O 2.11, O 2.12, O 2.13", "guest's_Bader_charge_e": 1.83, "cell's_moment_μB": 3.0, "guest's_Hirshfeld_moment_μB": 2.18, "highest_filled_level": {"over_the_film's_valence_edge_eV": 1.46, "share_on_the_guest": 0.62}, "film's_strain_energy_eV": 6.44, "atoms_within_3.6_Å_of_the_guest_xyz": "O 1.54 0.84 0.96; O -0.73 0.00 -1.91; O -1.94 -0.70 0.46; O 1.74 -1.09 -0.53; O -0.93 1.47 1.23; Al -2.59 1.08 0.51; Mg 0.66 2.68 0.79; O 0.32 2.58 -1.25; Mg -0.73 -2.01 1.94; Al -1.06 1.73 -2.07; Mg 1.23 0.13 2.85; Al 1.94 -2.29 0.92; Al 3.11 0.17 0.39; O 0.32 -3.08 0.55; O -0.75 -0.38 3.19; O -2.42 2.11 -0.96; O 1.26 -1.93 2.52; Al 2.02 -1.81 -2.14; Mg -1.12 -1.63 -2.96; O 0.51 -2.68 -2.34"}, "highest_top": {"distance_from_the_lowest_site_Å": 2.9, "film's_bonds_changed_since_then": {"broken": {"Al–O": 2, "Mg–O": 5}, "made": {"Al–O": 1, "Mg–O": 4}}, "neighbours_Å": "O 1.98, O 2.03, O 2.18, O 2.18, O 2.23, O 2.62", "guest's_Bader_charge_e": 1.85, "cell's_moment_μB": 3.0, "guest's_Hirshfeld_moment_μB": 2.21, "highest_filled_level": {"over_the_film's_valence_edge_eV": 1.08, "share_on_the_guest": 0.64}, "film's_strain_energy_eV": 8.79, "atoms_within_3.6_Å_of_the_guest_xyz": "O 0.94 0.38 -1.70; O -1.73 -1.06 0.16; O 1.68 1.30 0.49; O 0.65 -2.06 -0.29; O -1.17 1.79 0.64; O -1.88 0.80 -1.63; Al -2.55 0.66 0.11; Mg 2.73 -0.38 0.02; Mg -0.28 1.87 -2.20; O 2.08 -1.18 1.71; Al 1.55 1.34 2.22; Mg -1.32 -2.56 -1.08; Al 1.64 -2.76 1.12; Al -2.36 -1.57 1.94; O -0.84 -1.89 2.75; O -2.94 0.09 1.82; Al 2.34 -0.34 -2.53; O 0.36 0.87 3.39; Al 1.43 -2.73 -1.79"}, "hops": [{"top_eV": 3.91, "neighbours_at_the_top_Å": "O 1.98, O 2.03, O 2.18, O 2.18, O 2.23, O 2.62", "next_site_eV": 2.17, "neighbours_there_Å": "O 1.93, O 2.02, O 2.08, O 2.13, O 2.17, Mg 3.37", "guest_moves_Å": 6.5, "film's_largest_move_Å": 2.9, "lesser_sites_passed": 14}, {"top_eV": 2.65, "top_is": "the highest point of a pull or a band, as no saddle converged", "neighbours_at_the_top_Å": "O 1.94, O 1.99, O 2.02, O 2.05, O 2.43, Mg 3.35", "next_site_eV": 1.73, "neighbours_there_Å": "O 1.99, O 2.02, O 2.03, O 2.08, O 2.26", "guest_moves_Å": 1.9, "film's_largest_move_Å": 1.5, "lesser_sites_passed": 4}, {"top_eV": 3.84, "neighbours_at_the_top_Å": "O 1.94, O 2.01, O 2.17, O 2.24, O 2.55, O 2.62", "next_site_eV": 2.55, "neighbours_there_Å": "O 2.00, O 2.08, O 2.15, O 2.21, O 2.25, O 2.38, Mg 2.56", "guest_moves_Å": 2.4, "film's_largest_move_Å": 1.7, "lesser_sites_passed": 2}, {"top_eV": 3.43, "neighbours_at_the_top_Å": "O 1.85, O 1.93, O 1.97, Mg 2.89", "next_site_eV": 1.26, "neighbours_there_Å": "O 1.86, O 2.06, O 2.17, O 2.21, O 2.23", "guest_moves_Å": 2.7, "film's_largest_move_Å": 1.5, "lesser_sites_passed": 1}, {"top_eV": 1.82, "neighbours_at_the_top_Å": "O 1.97, O 2.02, O 2.17, O 2.21, O 2.27", "next_site_eV": 1.3, "neighbours_there_Å": "O 2.01, O 2.09, O 2.12, O 2.17, O 2.19", "guest_moves_Å": 0.3, "film's_largest_move_Å": 1.6, "lesser_sites_passed": 1}, {"top_eV": 3.1, "neighbours_at_the_top_Å": "O 1.95, O 2.01, O 2.12, O 2.19, O 2.54", "next_site_eV": 2.94, "neighbours_there_Å": "O 2.00, O 2.01, O 2.10, O 2.13, O 2.35", "guest_moves_Å": 2.4, "film's_largest_move_Å": 0.8, "lesser_sites_passed": 2}], "film's_bonds_changed_at_the_end": {"broken": {"Al–O": 3, "Mg–O": 6}, "made": {"Al–O": 2, "Mg–O": 5}}, "lasting_change_in_the_film_eV": -1.07}}}, "doubts": ["Some of these results are doubtful; see the notes after them."], "notes_on_the_results": {"doubts": ["At the highest top in cell 1, the state in PBEsol has a moment of about 1 μB, but the structure was found with 3.", "The highest top in cell 1 is the highest point of a pull or a band, as no saddle converged, so it's rough, and more often too high than too low.", "In cell 1 the guest leaves the film damaged, so a lower way probably exists, which may be a collective one.", "In the single step over the highest top in cell 2, one of the film's atoms moves 0.9 Å, and the guest only 0.0 Å. That may be what frees the guest, or a lower chain may avoid it."]}, "run_times": ["further relaxations at one charge, in r²SCAN at the searches' cutoff, in our DFT code, 2 runs (106 atoms): 113 to 130 s each on one H100.", "a stretch of the search for hops, in r²SCAN at the searches' cutoff, in our DFT code, 8 runs (106 atoms): 546 to 2,910 s each on one H100.", "searches for saddles and their ends with a learned potential, and not DFT, 6 runs (106 atoms): 403 to 667 s each on one shared H100.", "single points in r²SCAN, with the search for lower states, in our DFT code, 9 runs (105 to 106 atoms): 69 to 645 s each on 8 vCPUs (AMD EPYC 9755).", "single points in r²SCAN, then r²SCAN+rVV10, then PBEsol, with the search for lower states, in our DFT code, 6 runs (106 atoms): 259 to 413 s each on 8 vCPUs (AMD EPYC 9755).", "single points in HSE06, then DD-PBE0, with the search for lower states, in our DFT code, 6 runs (106 atoms): 31 to 67 s each on one H100.", "relaxations of the film with the guest taken out, in r²SCAN at the searches' cutoff, in our DFT code, 3 runs (105 atoms): 217 to 282 s each on 4 vCPUs (AMD EPYC 9755).", "saddles from proposed paths, in r²SCAN at the searches' cutoff, in our DFT code, 2 runs (106 atoms): 208 to 251 s each on one H100.", "bands that could complete a lower chain, in r²SCAN at the searches' cutoff, in our DFT code, 2 runs (106 atoms): 43 to 90 s each on one H100."]}